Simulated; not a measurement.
{"formula": "C12H16Br2CuN4O4", "space_group": "P2_1/c", "property": "effective masses", "method": {"name": "r²SCAN+rVV10 without spin–orbit coupling or phonons, as the bare bands' conductivity masses, averaged over each edge's carriers at 300 K", "program": "The DFT code and BoltzTraP2 26.3.1"}, "notes": ["A carrier's mass is the harmonic mean over directions.", "The distance to the next band is the least at one k-point, among the states within 0.1 eV of the edge.", "A density-of-states mass is that of one band with both spins which would hold as many carriers.", "The moments are held in their order, which a real crystal may have lost at 300 K. Another order, even of nearly the same energy, can halve or double a heavy mass.", "Values are capped at 50 mₑ. A heavier mass is only rough, and the interpolation's noise can make it far too light.", "Coordinates of k are in the reciprocal axes of the conventional cell.", "The remaining notes are on the crystal's structure and ground state.", "r²SCAN binds monovalent Cu in oxides too weakly against divalent Cu and the metal, by about 0.1 eV for each Cu atom in our test against measurement. So it makes Cu₂O unstable against CuO and Cu, though the real one is stable.", "Without a U, the gap in r²SCAN+rVV10 of a compound with moments on an open d shell can be several times too narrow.", "r²SCAN+rVV10 can choose the wrong magnetic order, or give one to a crystal that really has none."], "caution": "Some of these results are doubtful; see the notes after them.", "structure": {"cell": {"a": 6.249, "b": 10.203, "c": 13.649, "beta": 110.45}, "sites": [["N", "4e", 0.2098, 0.1364, 0.0773], ["N", "4e", 0.2612, 0.6412, 0.9996], ["H", "4e", 0.0172, 0.0079, 0.7888], ["H", "4e", 0.126, 0.1392, 0.8432], ["H", "4e", 0.1445, 0.0484, 0.6343], ["H", "4e", 0.2042, 0.5591, 0.9556], ["H", "4e", 0.2543, 0.7093, 0.2725], ["H", "4e", 0.4298, 0.6446, 0.0461], ["H", "4e", 0.4401, 0.5753, 0.7662], ["H", "4e", 0.5078, 0.0285, 0.1217], ["Cu", "2a", 0, 0, 0], ["C", "4e", 0.1084, 0.2477, 0.5784], ["C", "4e", 0.1372, 0.7518, 0.4893], ["C", "4e", 0.2286, 0.1414, 0.6342], ["C", "4e", 0.4332, 0.1225, 0.1283], ["C", "4e", 0.4354, 0.7245, 0.314], ["C", "4e", 0.4606, 0.1565, 0.6897], ["O", "4e", 0.1191, 0.0451, 0.8543], ["O", "4e", 0.2198, 0.6478, 0.537], ["Br", "4e", 0.1785, 0.13, 0.3496]], "relaxed_in": "r²SCAN+rVV10", "starting_structure": "a measured one from the Crystallography Open Database"}, "values": {"electron_mass_mₑ": "over 50", "electron_masses_by_direction_mₑ": {"at 5° from the normal to the bc plane": "over 50", "along b": "over 50", "at 5° from c": "over 50"}, "electron_density_of_states_mass_mₑ": 16, "effective_density_of_conduction_states_at_300_K_per_cm3": 1.7e+21, "conduction_bottom_at": "zone-boundary point k = (0.5, 0, 0)", "distance_to_the_next_conduction_band_of_its_spin_eV": 0.0, "distance_to_the_conduction_bottom_of_the_other_spin_eV": 0.53, "hole_mass_mₑ": "over 50", "hole_masses_by_direction_mₑ": {"along b": 38, "at 10° from a": "over 50", "at 10° from the normal to the ab plane": "over 50"}, "hole_density_of_states_mass_mₑ": 12, "effective_density_of_valence_states_at_300_K_per_cm3": 1.1e+21, "valence_top_at": "Γ", "distance_to_the_next_valence_band_of_its_spin_eV": 0.0, "distance_to_the_valence_top_of_the_other_spin_eV": 0.32}, "ground_state": {"method": "r²SCAN+rVV10", "program": "dft", "energy_above_hull_meV_per_atom": 173, "magnetic_order": "ferromagnetic", "kind_of_order_is_decided_in_this_method": false}, "notes_on_the_results": {"notes": ["Electrons, whose edge lies at the zone-boundary point k = (0.5, 0, 0): 430 mₑ at 5° from the normal to the bc plane, 830 along b and 1300 at 5° from c, with a harmonic mean of 700. Their density-of-states mass, that of one band with both spins which would hold as many carriers as all their valleys do, is 16.3 mₑ. At the edge's own wavevector, the next band of its spin lies 0.01 eV higher. Among the states within 0.1 eV of the edge, that vertical distance falls to zero. The other spin's edge lies about 0.53 eV higher.", "The valence band comes within 0.02 eV of its top at the zone-boundary point k = (0.5, 0, 0) too.", "Holes, whose edge lies at Γ: 38.1 mₑ along b, 90 at 10° from a and 170 at 10° from the normal to the ab plane, with a harmonic mean of 69. Their band comes within 0.02 eV of that edge at the zone-boundary point k = (0.5, 0, 0), where the gap counts as direct. Their density-of-states mass, that of one band with both spins which would hold as many carriers as all their valleys do, is 12.5 mₑ. At the edge's own wavevector, the next band of its spin lies 0.01 eV lower. Among the states within 0.1 eV of the edge, that vertical distance falls to zero. The other spin's edge lies about 0.32 eV lower.", "HSE06 puts the conduction bottom at zone-boundary point k = (0.5, 0.5, 0), so the electrons' masses may differ from these.", "The gap of these bands, 1.75 eV, is well under HSE06's, 3.94, but HSE06 can overstate the gaps of such compounds, so either may be the nearer.", "A check of the slopes at some points suggests that the interpolation makes the electrons about 10% too heavy.", "The remaining notes are on the crystal's structure and ground state.", "Its volume ends 5% smaller than in the measured structure from which it began. The calculation leaves out thermal and zero-point expansion.", "The magnetic order is undecided, since the lowest states are too close to rank with confidence."], "on_the_method": {"known_error": "We have no test on magnets or on crystals of molecules or on bands as narrow as its electrons' and holes', whose masses depend strongly on the functional, and whose real carriers often hop as small polarons."}}, "run_times": {"this_property": ["r²SCAN+rVV10 single point with band energies, 5 runs (78 atoms, 48 k-points, spin-polarised): from 38 s (bands at 1 k-point) to 20 min (bands at 320 k-points) on 16 vCPUs (Intel Xeon), summing to 27 min.", "BoltzTraP2, band interpolation and Boltzmann transport (78 atoms, 6 bands, 26 irreducible k-points): 3 s on 4 vCPUs (AMD EPYC).", "Together these used 7.3 vCPU-hours."]}}